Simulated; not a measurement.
{"film": "amorphous In–Ga–Zn oxide (In:Ga:Zn = 3:1:2)", "defect": "an oxygen vacancy", "method": "Plane-wave PAW DFT in VASP 6.6.1, with the potentials In_d, Ga_d_GW, Zn, O and H, at 450 eV, in a periodic amorphous cell of about 72 metal atoms, made self-consistent at the one k-point (¼, ¼, ¼). Each run begins with a rough one in PBEsol, which in a charged cell gives a BRMIX warning, as it starts from neutral atoms. Every run is a single point at a structure that r²SCAN relaxed in our DFT code, in a cell that a learned potential had quenched. A defect's structure is a minimum from a search about one site. It needn't be the lowest there, nor its charge the stable one. The cell has one defect for about 100 O, and a uniform background cancels any charge. Its O are matched to the perfect film's by the least movement, which also names any vacant site, and a distance from the defect is from the nearest of that site and its H. The O K edge is the absorption of X-rays by one O's 1s electron, in the dipole approximation, as the mean of three polarisations. The cell is made self-consistent, without spin, with a whole 1s electron or half of one taken from that O and from the cell, in the meta-GGA r²SCAN or LAK. With that density held, the empty levels are found at four special k-points. A line's energy is its level, plus the cost in total energy of the whole hole in the same functional, plus one constant for each method, which puts crystalline ZnO's highest peak at 537.6 eV, the median of seven published spectra, which span 1.1 eV. Lines are Gaussians, 1 eV wide at half height, and there are no vibrations or excitations of a second electron. Everything is for 528 to 548 eV. The edge is where the cross-section first reaches 0.25 Mb, the mean energy is weighted by it, and a peak is a maximum that stands out by 3% of the highest. An initial-state shift is the depth of r²SCAN's 1s level with no hole, less the mean in the perfect cell. For that, the levels of the half of the atoms that lie furthest from the defect are aligned with the perfect cell's. The O is the hydroxyl's, or at a vacancy the one within 4 Å whose level the vacancy changes most, up or down. It's compared with the O at the same site of the perfect film. A film's spectrum would be the mean over all its O. The initial-state shifts aren't corrected for the charged defect's periodic images or background. In, Ga and Zn count as bonded to O within 2.65, 2.35 and 2.5 Å, and to H within 2.45, 2.2 and 2.25, and H to O within 1.3.", "film's_making": "The film is modelled by 7 cubic, periodic and stoichiometric cells of 168 atoms, with no surface and no hydrogen of their own. A learned potential cooled each from a melt, at 10 K/ps from 1,900 to 700 K, at no pressure. 1 more of this film's cells was dropped for beginning to crystallise. r²SCAN relaxed the cells to zero pressure, though a cube keeps a shear stress of about 1 GPa, and aged them: it put a vacancy (neutral, and +2) or a proton at each O, or a hydride beside each metal atom, relaxed, undid that and relaxed again, and kept any form that was over 0.04 eV lower with no O–O or metal–metal bond. A wider search can still find lower ones. A sputtered or ALD film isn't made so, and its structure may differ.", "known_errors": "At three sites in r²SCAN with a whole hole, a 3×3×3 mesh in place of the four k-points changed the cross-section by 1% on average, and moved the edge and peaks by at most 0.1 eV, though a faint peak can come or go. No larger cell was tried, and no second code has repeated a spectrum.", "lab_check": "Six measured peaks of crystalline β-Ga₂O₃, In₂O₃ and Mg(OH)₂ were compared with our nearest ones. On the scale that we had fixed beforehand, from the highest peaks of ZnO and MgO, r²SCAN's with a whole hole were 1.0 eV off on average, or 30% of the peaks' spacing, which misses our bar of 15%. That matched different peaks of MgO, so after seeing the spectra we set the scale here on ZnO alone. On it the miss is 0.5 eV (15%) with a whole hole in either functional, which is no fresh test. Half a hole does as well on the oxides, but gives no separate first peak in the hydroxide. The heights weren't checked, and we found no measured spectrum of a film like these or of a defect.", "series": "O K edges: oxygen vacancies in amorphous In–Ga–Zn oxide (In:Ga:Zn = 3:1:2)", "cell": {"name": "cell 3, site 82", "atoms_with_no_defect": "In36 Ga12 Zn24 O96", "side_Å": 13.04, "film's_density_g/cm³": 6.19}, "charge": "+2", "metals_about_the_vacant_site_in_the_perfect_film": "In3", "atoms_within_4_Å_of_the_defect_or_described_below,_by_their_numbers_in_this_cell,_xyz_in_Å": "the vacant site: 0.00 0.00 0.00; O 102: -1.54 0.16 0.90; In 35: 0.07 1.40 1.58; In 15: -1.88 0.28 -1.10; O 124: 2.17 -1.17 -0.67; O 96: 1.22 -0.21 2.24; O 80: -0.35 1.24 -2.24; In 18: 1.33 -0.09 -2.22; In 26: 1.55 -1.95 1.12; O 72: 1.67 2.45 0.56; O 92: -2.14 -2.01 -1.23; O 93: -0.08 -1.39 -3.17; O 99: -0.10 -3.14 1.54; O 94: -1.01 3.24 0.99; Zn 61: -3.08 -0.91 1.52; O 75: 2.60 1.51 -2.20; In 11: -1.63 -3.41 0.18; O 148: -2.95 2.18 -1.18; Ga 40: 3.00 2.48 -0.67", "O": "atom 80", "is": "the most changed O within 4 Å", "neighbours_(and_how_many_O_each_metal_has)": "Ga at 1.91 Å (4 O), In at 2.14 Å (5 O), In at 2.14 Å (5 O)", "from_the_defect_Å": 2.58, "in_the_perfect_film": "Ga at 1.85 Å (4 O), In at 2.19 Å (6 O), In at 2.28 Å (6 O), In at 2.36 Å (6 O)", "moved_from_there_Å": 0.28, "initial-state_shift_in_r²SCAN_eV": 0.79, "of_which_the_change_from_the_perfect_film_eV": 0.61, "absorption_in_the_perfect_film": {"cross-section_in_Mb_at_every_0.5_eV_from_528_eV": {"r²SCAN, whole hole": "0.00 0.00 0.00 0.00 0.00 0.01 0.03 0.10 0.25 0.53 0.89 1.19 1.20 0.94 0.70 0.62 0.63 0.63 0.68 0.68 0.62 0.59 0.56 0.61 0.72 0.76 0.65 0.50 0.45 0.45 0.43 0.36 0.28 0.26 0.29 0.29 0.28 0.30 0.35 0.38 0.35", "r²SCAN, half a hole": "0.00 0.00 0.00 0.00 0.01 0.03 0.07 0.14 0.27 0.45 0.75 1.09 1.20 1.11 0.92 0.76 0.70 0.75 0.82 0.82 0.78 0.71 0.69 0.77 0.89 0.92 0.79 0.67 0.62 0.60 0.53 0.40 0.34 0.35 0.33 0.31 0.32 0.37 0.42 0.40 0.38", "LAK, whole hole": "0.00 0.00 0.00 0.00 0.00 0.01 0.03 0.11 0.27 0.55 0.87 1.14 1.15 0.93 0.70 0.62 0.62 0.62 0.65 0.64 0.58 0.55 0.53 0.58 0.70 0.74 0.63 0.49 0.44 0.44 0.42 0.36 0.29 0.27 0.29 0.28 0.27 0.29 0.34 0.37 0.33"}, "peaks_in_eV_(and_Mb)": {"r²SCAN, whole hole": "533.7 (1.24), 537.2 (0.69), 540.3 (0.76)", "r²SCAN, half a hole": "534.0 (1.20), 537.2 (0.83), 540.3 (0.93), 547.1 (0.42)", "LAK, whole hole": "533.7 (1.19), 537.1 (0.66), 540.3 (0.74)"}, "edge_eV": {"r²SCAN, whole hole": 532.0, "r²SCAN, half a hole": 531.94, "LAK, whole hole": 531.95}, "mean_energy_eV": {"r²SCAN, whole hole": 538.42, "r²SCAN, half a hole": 538.65, "LAK, whole hole": 538.41}}, "absorption_with_the_defect": {"cross-section_in_Mb_at_every_0.5_eV_from_528_eV": {"r²SCAN, whole hole": "0.00 0.00 0.00 0.00 0.00 0.02 0.06 0.13 0.29 0.62 1.01 1.28 1.27 0.98 0.73 0.59 0.61 0.70 0.69 0.64 0.56 0.44 0.42 0.45 0.48 0.47 0.47 0.49 0.48 0.44 0.41 0.40 0.40 0.39 0.35 0.31 0.29 0.29 0.32 0.34 0.36", "r²SCAN, half a hole": "0.00 0.00 0.00 0.00 0.01 0.04 0.10 0.20 0.37 0.58 0.79 1.11 1.24 1.18 1.06 0.89 0.83 0.87 0.87 0.81 0.67 0.56 0.53 0.55 0.57 0.58 0.61 0.60 0.57 0.54 0.51 0.49 0.49 0.45 0.38 0.34 0.33 0.34 0.36 0.38 0.40", "LAK, whole hole": "0.00 0.00 0.00 0.00 0.00 0.02 0.07 0.14 0.32 0.65 1.01 1.24 1.22 0.93 0.70 0.58 0.59 0.69 0.67 0.62 0.54 0.42 0.39 0.42 0.46 0.46 0.45 0.48 0.46 0.43 0.40 0.39 0.39 0.40 0.36 0.32 0.29 0.28 0.30 0.33 0.35"}, "peaks_in_eV_(and_Mb)": {"r²SCAN, whole hole": "533.7 (1.32), 536.6 (0.71), 541.6 (0.49)", "r²SCAN, half a hole": "533.9 (1.24), 536.7 (0.87), 541.2 (0.61)", "LAK, whole hole": "533.7 (1.28), 536.6 (0.69), 541.6 (0.48)"}, "edge_eV": {"r²SCAN, whole hole": 531.9, "r²SCAN, half a hole": 531.68, "LAK, whole hole": 531.85}, "mean_energy_eV": {"r²SCAN, whole hole": 538.26, "r²SCAN, half a hole": 538.4, "LAK, whole hole": 538.22}}, "change_from_the_perfect_film_eV": {"edge": {"r²SCAN, whole hole": -0.09, "r²SCAN, half a hole": -0.26, "LAK, whole hole": -0.1}, "mean energy": {"r²SCAN, whole hole": -0.16, "r²SCAN, half a hole": -0.26, "LAK, whole hole": -0.19}}, "run_times": ["r²SCAN ground state, with core levels and field gradients, in VASP, 2 runs (167 to 168 atoms): 530 to 985 s each on 16 vCPUs (AMD EPYC, Intel Xeon).", "r²SCAN single point with a core hole, and its absorption at that density, in VASP, 2 runs (167 to 168 atoms): 2,054 to 2,383 s each on 16 vCPUs (AMD EPYC, Intel Xeon).", "r²SCAN single point with half a core hole, and its absorption at that density, in VASP, 2 runs (167 to 168 atoms): 2,328 to 2,905 s each on 16 vCPUs (AMD EPYC).", "LAK single point with a core hole, and its absorption at that density, in VASP, 2 runs (167 to 168 atoms): 2,033 to 4,225 s each on 16 vCPUs (AMD EPYC, Intel Xeon).", "LAK ground state, with core levels and field gradients, in VASP, 2 runs (167 to 168 atoms): 812 to 843 s each on 16 vCPUs (AMD EPYC, Intel Xeon)."]}